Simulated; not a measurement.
{"formula": "NaBiVCl6", "space_group": "P-31c", "property": "magnetic ground state among collinear orders", "method": {"name": "r²SCAN+U+rVV10 (U = 1 eV on V)", "program": "dft", "known_error": "On oxides and halides with a U in our tests, it told rightly whether a magnet has a net moment or is an antiferromagnet in 158 of 184, missed measured ordered moments by 0.3 μB on average, and gave an order to 10 of 11 that really have none. Its competing phases and elements may have used any of our builds. Put on one zero, their energies agreed within 0.13 meV per atom in nine of ten, but about one magnetic run in fifty ended in another state."}, "notes": ["The moments are spins alone, and a site's is that within a sphere whose radius is about 0.4 of its atom's shortest bond.", "The values with spin–orbit coupling rest on a further run, with no atom moved and the spins started along c. All the others leave it out.", "In our tests on five chlorides and bromides, the gap in r²SCAN with a U was up to 1.5 eV too narrow.", "With spin–orbit coupling a gap in r²SCAN+U+rVV10 is usually too narrow, so it needn't be nearer the real one than the gap without."], "caution": "Some of these results are doubtful; see the notes after them.", "structure": {"cell": {"a": 6.658, "c": 11.971}, "sites": [["Na", "2b", 0, 0, 0], ["Bi", "2c", "1/3", "2/3", 0.25], ["V", "2d", "2/3", "1/3", 0.25], ["Cl", "12i", 0.0251, 0.3634, 0.6283]], "relaxed_in": "r²SCAN+U+rVV10 (U = 1 eV on V)", "starting_structure": "a calculated one from the Alexandria database"}, "values": {"magnetic_order": "ferromagnetic", "kind_of_order_is_decided_in_this_method": false, "net_moment_μB_per_formula_unit": 3.0, "magnetisation_T": 0.15, "site_moments_μB": {"V": 2.5}, "with_spin_orbit": {"sizes_of_spin_moments_μB": {"V": 2.5}, "net_spin_moment_μB_per_formula_unit": 2.99}, "without_it_on_the_same_k_points": {"sizes_of_spin_moments_μB": {"V": 2.5}, "net_spin_moment_μB_per_formula_unit": 3.0}, "list_of_orders": [{"order": "parallel spins", "energy_meV_per_magnetic_atom": 0}, {"order": "spins opposed in 2/3 of the V–V pairs at 6.66 Å and 1/3 at 7.11 Å", "energy_meV_per_magnetic_atom": 0.1}, {"order": "spins opposed in none of the V–V pairs at 6.66 Å and half at 7.11 Å", "energy_meV_per_magnetic_atom": 0.1}, {"order": "spins opposed in 2/3 of the V–V pairs at 6.66 Å and half at 7.11 Å", "energy_meV_per_magnetic_atom": 0.2}]}, "ground_state": {"method": "r²SCAN+U+rVV10", "program": "dft", "energy_above_hull_meV_per_atom": 7}, "notes_on_the_results": {"notes": ["By their coarse meshes of k-points, the list's energies can be several meV off.", "The lowest orders that were compared lie within 1 meV per magnetic atom of each other, so in this method the crystal would order only below about 10 K, if at all, unless other pairs of spins couple more strongly.", "The magnetic order is undecided, since the lowest states are too close to rank with confidence. One of them has opposed spins and no net moment, and the values are for another.", "This is the lowest state found from seven collinear starts. The list's distances and energies, per V, are from rougher runs with fewer k-points, on the structure relaxed from parallel spins. The gap depends on the order: in r²SCAN+U+rVV10 and on the same k-points, another state, with opposed spins and no net moment, has a gap that is 0.07 eV wider. The list leaves out further states, from +0.2 up."]}}